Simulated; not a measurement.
{"formula": "CdF2", "space_group": "Fm-3m", "property": "sound speeds, the Debye temperature, and rough estimates of the thermal conductivity", "method": {"name": "Christoffel's equation for sound, starting from the crystal as relaxed in rev-vdW-DF2", "program": "VASP 6.6.1", "run_in": "rev-vdW-DF2", "by_quantity": ["Debye temperature, longitudinal speed of sound, transverse speed of sound: rev-vdW-DF2, from the elastic constants"], "in_general": "The elastic constants, from strained cells in the ground state's own method, give the speeds and the Debye temperature. Cahill's model gives the conductivity of a glass, and Slack's formula a rough one for the crystal, with no scattering calculated and the anharmonicity guessed from Poisson's ratio. In our test on 51 measured crystals, with r²SCAN's elastic constants, Slack's was typically off by a factor of 2.6, either way. The ground state's own program gives the stresses. Our own scripts fit the elastic constants to them, and apply the published formulas."}, "values": {"longitudinal_sound_speed_of_a_polycrystal_in_km/s": 4.76, "shear_sound_speed_of_a_polycrystal_in_km/s": 2.18, "Debye_mean_of_the_sound_speeds_in_km/s": 2.4, "highest_sound_speed_in_any_direction_in_km/s": 5.28, "lowest_sound_speed_in_any_direction_in_km/s": 1.77, "acoustic_impedance_of_a_polycrystal_in_MRayl": 29.8, "Debye_temperature_from_the_elastic_constants_in_K": 302, "least_lattice_thermal_conductivity_at_300_K_by_Cahill's_model_in_W/(m_K)": 0.82, "lattice_thermal_conductivity_at_300_K_by_Slack's_formula_in_W/(m_K)": 3.0}, "structure": {"cell": {"a": 5.425}, "sites": [["Cd", "4a", 0, 0, 0], ["F", "8c", 0.25, 0.25, 0.25]], "relaxed_in": "rev-vdW-DF2", "starting_structure": "a measured one from the Crystallography Open Database"}, "notes_on_the_results": {"notes": ["Sound, from the elastic constants by VASP's rev-vdW-DF2: in a polycrystal 4.76 km/s lengthwise and 2.18 in shear, from a bulk modulus of 102 GPa, a shear modulus of 29.7 GPa and a density of 6.26 g/cm³. Its acoustic impedance is 29.8 MRayl.", "The three waves' speeds in km/s are 5.28, 1.77 and 1.77 along a. Over all directions they range from 1.77 to 5.28.", "Debye temperature: 302 K, from a mean speed of 2.40 km/s, which is over the single crystal's directions and weights the slowest waves most.", "Cahill's model gives 0.82 W/(m K) at 300 K for the conductivity that its lattice would have as a glass, which is roughly the least that it could have.", "Slack's formula gives 3 W/(m K) at 300 K, for 3 atoms in the primitive cell and a Grüneisen parameter of 2.29, which is only guessed from Poisson's ratio, 0.37. No scattering of phonons was calculated."]}, "run_times": {"this_calculation": ["The learned potential PET-OMat, finite-difference Hessian to precondition DFT's relaxation, 2 runs (3 atoms): 11 s each on 4 vCPUs (AMD EPYC).", "VASP, rev-vdW-DF2 relaxation in a fixed cell for the elastic constants, 2 runs (3 atoms, 432 k-points, 2 steps): 36 to 37 s each on 16 vCPUs (AMD EPYC).", "Together these used 21 vCPU-minutes."]}}